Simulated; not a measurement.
{"series": "Knocking atoms off bare Al(100), then modified (added Cl: 8 in the cell, or 6.3 per nm²), along the normal", "what_changes": "the kicked atoms", "about": "These values are gathered from the members' own records, and the series may have further members that aren't given here. A pair of members is compared in the methods that have both. The methods disagree on it if two put it in opposite orders, each by more than any stated margin, and it's otherwise too close to tell if one is within that margin. Signs are counted likewise. A percentage is null where the mean size is within the margin. Agreement between methods doesn't show that they're right.", "quantities": [{"quantity": "the least kick that takes it off, in eV", "methods_and_checks": ["Molecular dynamics in r²SCAN in VASP, on few k-points, with each threshold found to within 3%. Where surfaces are compared, each has one site, chosen for its few bonds to the host, and beside a foreign atom if any is. It needn't be the easiest site. A group's atoms all get the same velocity, and the threshold for a recoil of just one of them could be quite different. A sample was searched again in other functionals. Three thresholds in r²SCAN were checked against electron-beam damage. A threshold's largest part is the energy to free an atom, which was checked by 24 elements' cohesive energies, without zero-point or spin–orbit terms. In r²SCAN those are a mean of 0.36 eV (6%) off, and the differences between elements 0.51 eV (25%), of which 94% have the right sign. The three thresholds meet the marks that were set beforehand, but those differences miss theirs, of 20%, so a comparison between elemental solids is rough."], "members": [{"member": "AlCl from atom 68, with 8 bonds to Al", "r²SCAN": 4.81}, {"member": "AlCl₂ from atom 75, with 2 bonds to Cl", "note": "AlCl₃ leaves.", "r²SCAN": 2.73}, {"member": "Cl from atom 78, with 1 bond to Al", "note": "Its own record lists doubts.", "r²SCAN": 6.58}]}, {"quantity": "the frozen removal energy, in eV", "methods_and_checks": ["In VASP, on few k-points. The energy to take the kicked atoms far away with every atom frozen, theirs and the slab's, as single points on the r²SCAN structure. The slab and the free atoms are each neutral, and each the lowest that a few starting spins led to. The other methods start from r²SCAN's electronic states, and only rVV10 has long-range dispersion. Nothing relaxes, so it's more than a desorption energy. It can't be measured."], "members": [{"member": "AlCl from atom 68, with 8 bonds to Al", "r²SCAN": 4.11, "r²SCAN+rVV10": 4.4, "PBEsol": 4.08, "RPBE": 3.12}, {"member": "AlCl₂ from atom 75, with 2 bonds to Cl", "r²SCAN": 3.13, "r²SCAN+rVV10": 3.39, "PBEsol": 3.16, "RPBE": 2.41}, {"member": "Cl from atom 78, with 1 bond to Al", "note": "Its own record lists doubts.", "r²SCAN": 5.01, "r²SCAN+rVV10": 5.07, "PBEsol": 5.13, "RPBE": 4.71}], "agreement": {"margin": 0.1, "all methods": {"on_each_member's_sign": {"agree": 3, "disagree": 0}, "on_each_pair's_order": {"agree": 3, "disagree": 0}}, "r²SCAN+rVV10 against r²SCAN": {"on_each_member's_sign": {"agree": 3, "disagree": 0}, "on_each_pair's_order": {"agree": 3, "disagree": 0}, "mean_difference": 0.203, "mean_absolute_difference_as_percent_of_the_mean_size": 5.0, "mean_absolute_difference_in_changes_between_members_as_percent_of_their_mean_size": 12.2}, "PBEsol against r²SCAN": {"on_each_member's_sign": {"agree": 3, "disagree": 0}, "on_each_pair's_order": {"agree": 3, "disagree": 0}, "mean_difference": 0.04, "mean_absolute_difference_as_percent_of_the_mean_size": 1.5, "mean_absolute_difference_in_changes_between_members_as_percent_of_their_mean_size": 8.0}, "RPBE against r²SCAN": {"on_each_member's_sign": {"agree": 3, "disagree": 0}, "on_each_pair's_order": {"agree": 3, "disagree": 0}, "mean_difference": -0.67, "mean_absolute_difference_as_percent_of_the_mean_size": 16.4, "mean_absolute_difference_in_changes_between_members_as_percent_of_their_mean_size": 36.7}}}]}